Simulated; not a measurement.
{"formula": "Na3Pu2VSe6", "space_group": "C2/m", "property": "band gap", "method": {"name": "HSE06, without phonons or spin–orbit coupling", "program": "dft", "known_error": "We have no test on such magnets, and in our tests on four magnetic dioxides of actinides HSE06 missed the measured gap by 0.3 eV on average."}, "notes": ["The least direct gap is taken within one spin.", "HSE06 can open a false gap in a magnetic chalcogenide, pnictide or intermetallic compound of V, Cr, Fe, Co or Ni that is really a metal, or make a real gap far too wide: in one of our tests three times the measured one.", "HSE06 with spin–orbit coupling isn't set up here for magnets.", "Spin–orbit coupling, which is left out, splits a partly filled f shell, and may change this gap markedly.", "Coordinates of k are in the reciprocal axes of the conventional cell.", "The remaining notes are on the crystal's structure and ground state.", "A partly filled 5f shell has several states in r²SCAN, and a calculation can end in one that is up to 0.1 eV per atom above the lowest, with another gap and another ranking of the magnetic orders.", "r²SCAN puts the filled 5f levels of plutonium too high and the empty ones too low, which can close a gap, and then makes its magnetic order unreliable.", "r²SCAN can give a metal moments that are too large, or that the real one lacks, and can choose the wrong order."], "caution": "The crystal's structure or ground state is in some doubt; see the notes after the results.", "values": {"band_gap_eV": 0.8, "gap_type": "indirect", "valence_top_at": "Γ", "conduction_bottom_at": "zone-boundary point k = (0, 1, 0)", "least_direct_gap_eV": 0.88, "least_direct_gap_at": "Γ", "band_gap_with_spin_orbit_eV": null}, "structure": {"cell": {"a": 7.001, "b": 12.317, "c": 7.301, "beta": 109.02}, "sites": [["Na", "2a", 0, 0, 0], ["Na", "4g", 0, 0.3304, 0], ["Pu", "4h", 0, 0.1653, 0.5], ["V", "2d", 0, 0.5, 0.5], ["Se", "4i", 0.2613, 0, 0.7268], ["Se", "8j", 0.2309, 0.3433, 0.7246]], "relaxed_in": "r²SCAN", "starting_structure": "a calculated one from the Alexandria database"}, "ground_state": {"method": "r²SCAN", "program": "dft", "energy_above_hull_meV_per_atom": 22, "band_gap_eV": 0.0, "band_gap_with_spin_orbit_eV": 0.0, "magnetic_order": "ferromagnetic", "kind_of_order_is_decided_in_this_method": false}, "notes_on_the_results": {"notes": ["Both edges belong to the majority spin.", "The structure was relaxed as a metal's, since r²SCAN leaves it no gap.", "The remaining notes are on the crystal's structure and ground state.", "The ground state's moments on plutonium are the spins alone, without the orbital moments that spin–orbit coupling brings. The real moments on plutonium, and their order, may be quite different, or they may vanish.", "The magnetic order is undecided, since the lowest states are too close to rank with confidence.", "The ground state's bands, in r²SCAN, touch or overlap only slightly, and that functional can close a real gap.", "Spin–orbit coupling takes the ground state's density of states at the Fermi level from 0.17 to 0.31 per eV per atom."]}, "run_times": {"this_property": ["HSE06 single point with band energies, 2 runs (12 atoms, 4×4×4 k-mesh, spin-polarised): 24 min (bands at 5 k-points) and 25 min (bands at 3 k-points) on 16 vCPUs (Intel Xeon).", "HSE06 single point with band energies (12 atoms, 4×4×4 k-mesh, bands at 3 k-points, spin-polarised): 17 min on 32 vCPUs (Intel Xeon).", "PBEsol+U single point, 6 runs (12 atoms, 8 k-points, spin-polarised): 17 s to 1.7 min each on 4 vCPUs (Intel Xeon), summing to 5.9 min.", "PBEsol+U search for the lowest filling of the orbitals (12 atoms, 8 k-points, spin-polarised, light settings): 2.2 min on 4 vCPUs (Intel Xeon).", "Together these used 22 vCPU-hours."]}}